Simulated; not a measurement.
{"formula": "NaLaCr2O8", "space_group": "I-4m2", "property": "spin–orbit splittings at the band edges", "method": {"name": "r²SCAN with spin–orbit coupling", "program": "dft", "known_error": "In our tests on 11 semiconductors with no atom heavier than tellurium, r²SCAN's split-off energies were typically 5% under the measured ones (in Carrier and Wei, arXiv:cond-mat/0403409), while its gaps are usually too narrow, and its spin splittings have had only one test against measurement (Sakano et al., arXiv:1205.3005)."}, "notes": ["The bands, and so the gap, were made self-consistent with spin–orbit coupling, with no atom moved.", "The remaining notes are on the crystal's structure and ground state.", "In a chromate or an alkali metal's vanadate, the gap in r²SCAN can be too wide, as four were by 15 to 23% in our tests."], "values": {"r²SCAN_gap_without_the_coupling_eV": 2.62, "r²SCAN_gap_with_the_coupling_eV": 2.62, "valence_top_at": "Γ", "conduction_bottom_at": "Γ", "valence_spin_splitting_meV": 0, "valence_spin_splitting_coefficient_α_eV_Å": "under 0.05", "conduction_spin_splitting_meV": 0, "conduction_spin_splitting_coefficient_α_eV_Å": "under 0.05"}, "structure": {"cell": {"a": 7.375, "c": 6.416}, "sites": [["Na", "2a", 0, 0, 0], ["La", "2c", 0, 0.5, 0.25], ["Cr", "2b", 0, 0, 0.5], ["Cr", "2d", 0, 0.5, 0.75], ["O", "8i", 0.1785, 0, 0.6519], ["O", "8i", 0.3253, 0, 0.0914]], "relaxed_in": "r²SCAN", "starting_structure": "a calculated one from the Alexandria database"}, "ground_state": {"method": "r²SCAN", "program": "dft", "energy_above_hull_meV_per_atom": 0, "magnetic_order": "none"}, "notes_on_the_results": {"notes": ["Without the coupling, neither edge is a threefold level that lies clear of the other bands, so no split-off energy is given.", "Spins at the valence edge: the band's two branches lie within 1 meV of each other. Near Γ they have no splitting that is linear in k, or one with a coefficient under 0.05 eV Å. The fit gives about 0.005, which is too small to be resolved here.", "Spins at the conduction edge: the band's two branches lie within 1 meV of each other. Near Γ they have no splitting that is linear in k, or one with a coefficient under 0.05 eV Å."]}, "run_times": {"this_property": ["r²SCAN+SOC single point with band energies (12 atoms, 45 k-points, with a search for the band edges over many further k-points): 20 s on 16 vCPUs (AMD EPYC)."]}}